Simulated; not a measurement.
{"series": "Light impurities in β-Ta, between the sites", "what_changes": "the guest", "about": "These values are gathered from the members' own records, and the series may have further members that aren't given here. A pair of members is compared in the methods that have both. The methods disagree on it if two put it in opposite orders, each by more than any stated margin, and it's otherwise too close to tell if one is within that margin. Signs are counted likewise. A percentage is null where the mean size is within the margin. Agreement between methods doesn't show that they're right.", "quantities": [{"quantity": "the static solution energy from the guest's element, in eV", "methods_and_checks": [{"for": ["H"], "about": "Calculated in VASP, in an ideal crystal, at r²SCAN's structures, which began from learned potentials' searches. The other methods are single points. A check against measurements of hydrogen in metals met our marks for the heats of solution, solubilities and vacancies' binding or dissociation energies."}, {"for": ["He"], "about": "Calculated in VASP, in an ideal crystal, at r²SCAN's structures, which began from learned potentials' searches. The other methods are single points. A check against measurements of helium in metals had too few cases for a verdict."}, {"for": ["B", "C", "N", "O"], "about": "Calculated in VASP, in an ideal crystal, at r²SCAN's structures, which began from learned potentials' searches. The other methods are single points. A check against measurements of B, C, N or O in metals missed our marks for the heats of solution."}, {"for": ["F", "P", "S", "Cl", "Br", "I"], "about": "Calculated in VASP, in an ideal crystal, at r²SCAN's structures, which began from learned potentials' searches. The other methods are single points. We found no sound measurement for this sort of guest and host, so these values are unchecked."}], "members": [{"member": "H", "note": "The guest's element is taken as H₂ gas.", "r²SCAN": -0.64, "r²SCAN+rVV10": -0.68, "PBEsol": -0.72, "RPBE": -0.43}, {"member": "He", "note": "The guest's element is taken as He gas.", "r²SCAN": 3.15, "r²SCAN+rVV10": 3.14, "PBEsol": 3.01, "RPBE": 3.35}, {"member": "B", "note": "The guest's element is taken as α-rhombohedral B.", "r²SCAN": -0.43, "r²SCAN+rVV10": -0.43, "PBEsol": -0.36, "RPBE": -0.37}, {"member": "C", "note": "The guest's element is taken as diamond, which is not its standard state.", "r²SCAN": -0.87, "r²SCAN+rVV10": -0.87, "PBEsol": -0.73, "RPBE": -0.73}, {"member": "N", "note": "The guest's element is taken as N₂ gas.", "r²SCAN": -2.06, "r²SCAN+rVV10": -2.19, "PBEsol": -2.1, "RPBE": -1.46}, {"member": "O", "note": "The guest's element is taken as O₂ gas.", "r²SCAN": -3.85, "r²SCAN+rVV10": -3.95, "PBEsol": -3.7, "RPBE": -3.09}, {"member": "F", "note": "The guest's element is taken as F₂ gas.", "r²SCAN": -1.91, "r²SCAN+rVV10": -1.99, "PBEsol": -1.51, "RPBE": -1.09}, {"member": "P", "note": "The guest's element is taken as P₂ gas, which is not its standard state.", "r²SCAN": -1.48, "r²SCAN+rVV10": -1.64, "PBEsol": -1.6, "RPBE": -1.04}, {"member": "S", "note": "The guest's element is taken as S₂ gas, which is not its standard state.", "r²SCAN": -1.23, "r²SCAN+rVV10": -1.41, "PBEsol": -1.46, "RPBE": -0.75}, {"member": "Cl", "note": "The guest's element is taken as Cl₂ gas.", "r²SCAN": 1.58, "r²SCAN+rVV10": 1.4, "PBEsol": 1.41, "RPBE": 2.15}, {"member": "Br", "note": "The guest's element is taken as Br₂ gas, which is not its standard state.", "r²SCAN": 3.37, "r²SCAN+rVV10": 3.19, "PBEsol": 3.03, "RPBE": 3.77}, {"member": "I", "note": "The guest's element is taken as I₂ gas, which is not its standard state.", "r²SCAN": 4.9, "r²SCAN+rVV10": 4.69, "PBEsol": 4.39, "RPBE": 5.2}], "agreement": {"margin": 0.03, "all methods": {"on_each_member's_sign": {"agree": 12, "disagree": 0}, "on_each_pair's_order": {"agree": 62, "disagree": 1, "too_close_to_tell": 3}}, "r²SCAN+rVV10 against r²SCAN": {"on_each_member's_sign": {"agree": 12, "disagree": 0}, "on_each_pair's_order": {"agree": 66, "disagree": 0}, "mean_difference": -0.106, "mean_absolute_difference_as_percent_of_the_mean_size": 5.0, "mean_absolute_difference_in_changes_between_members_as_percent_of_their_mean_size": 3.1}, "PBEsol against r²SCAN": {"on_each_member's_sign": {"agree": 12, "disagree": 0}, "on_each_pair's_order": {"agree": 63, "disagree": 1, "too_close_to_tell": 2}, "mean_difference": -0.0725, "mean_absolute_difference_as_percent_of_the_mean_size": 9.4, "mean_absolute_difference_in_changes_between_members_as_percent_of_their_mean_size": 9.3}, "RPBE against r²SCAN": {"on_each_member's_sign": {"agree": 12, "disagree": 0}, "on_each_pair's_order": {"agree": 65, "disagree": 0, "too_close_to_tell": 1}, "mean_difference": 0.415, "mean_absolute_difference_as_percent_of_the_mean_size": 19.6, "mean_absolute_difference_in_changes_between_members_as_percent_of_their_mean_size": 9.6}}}, {"quantity": "the static migration barrier in the easiest direction, in eV", "methods_and_checks": [{"for": ["H"], "about": "Calculated in VASP, in an ideal crystal, at r²SCAN's structures, which began from learned potentials' searches. The other methods are single points. A check against measurements of hydrogen in metals missed our marks for the activation energies."}, {"for": ["He", "F", "P", "S", "Cl", "Br", "I"], "about": "Calculated in VASP, in an ideal crystal, at r²SCAN's structures, which began from learned potentials' searches. The other methods are single points. We found no sound measurement for this sort of guest and host, so these values are unchecked."}, {"for": ["B", "C", "N", "O"], "about": "Calculated in VASP, in an ideal crystal, at r²SCAN's structures, which began from learned potentials' searches. The other methods are single points. A check against measurements of B, C, N or O in metals missed our marks for the diffusivities."}], "members": [{"member": "H", "r²SCAN": 0.49, "r²SCAN+rVV10": 0.5, "PBEsol": 0.49, "RPBE": 0.45}, {"member": "He", "r²SCAN": 0.5, "r²SCAN+rVV10": 0.5, "PBEsol": 0.51, "RPBE": 0.49}, {"member": "B", "r²SCAN": 1.1, "r²SCAN+rVV10": 1.12, "PBEsol": 1.12, "RPBE": 1.01}, {"member": "C", "r²SCAN": 1.07, "r²SCAN+rVV10": 1.08, "PBEsol": 1.05, "RPBE": 0.98}, {"member": "N", "r²SCAN": 0.81, "r²SCAN+rVV10": 0.83, "PBEsol": 0.75, "RPBE": 0.75}, {"member": "O", "r²SCAN": 1.11, "r²SCAN+rVV10": 1.11, "PBEsol": 1.07, "RPBE": 1.03}, {"member": "F", "r²SCAN": 0.98, "r²SCAN+rVV10": 0.99, "PBEsol": 0.88, "RPBE": 0.83}, {"member": "P", "note": "With vacancies in equilibrium, r²SCAN has only about 10^-8 of the guests as interstitials at 400 °C.", "r²SCAN": 1.35, "r²SCAN+rVV10": 1.37, "PBEsol": 1.29, "RPBE": 1.22}, {"member": "S", "r²SCAN": 1.05, "r²SCAN+rVV10": 1.07, "PBEsol": 1.03, "RPBE": 0.97}, {"member": "Cl", "note": "With vacancies in equilibrium, r²SCAN has only about 10^-1 of the guests as interstitials at 400 °C.", "r²SCAN": 0.91, "r²SCAN+rVV10": 0.93, "PBEsol": 0.88, "RPBE": 0.82}, {"member": "Br", "note": "With vacancies in equilibrium, r²SCAN has only about 10^-13 of the guests as interstitials at 400 °C. Its own record lists a doubt.", "r²SCAN": 1.27, "r²SCAN+rVV10": 1.3, "PBEsol": 1.2, "RPBE": 1.15}, {"member": "I", "note": "With vacancies in equilibrium, r²SCAN has only about 10^-25 of the guests as interstitials at 400 °C. Its own record lists a doubt.", "r²SCAN": 1.79, "r²SCAN+rVV10": 1.82, "PBEsol": 1.75, "RPBE": 1.57}], "agreement": {"margin": 0.03, "all methods": {"on_each_member's_sign": {"agree": 12, "disagree": 0}, "on_each_pair's_order": {"agree": 60, "disagree": 0, "too_close_to_tell": 6}}, "r²SCAN+rVV10 against r²SCAN": {"on_each_member's_sign": {"agree": 12, "disagree": 0}, "on_each_pair's_order": {"agree": 61, "disagree": 0, "too_close_to_tell": 5}, "mean_difference": 0.0158, "mean_absolute_difference_as_percent_of_the_mean_size": 1.5, "mean_absolute_difference_in_changes_between_members_as_percent_of_their_mean_size": 2.8}, "PBEsol against r²SCAN": {"on_each_member's_sign": {"agree": 12, "disagree": 0}, "on_each_pair's_order": {"agree": 60, "disagree": 0, "too_close_to_tell": 6}, "mean_difference": -0.0342, "mean_absolute_difference_as_percent_of_the_mean_size": 3.8, "mean_absolute_difference_in_changes_between_members_as_percent_of_their_mean_size": 10.3}, "RPBE against r²SCAN": {"on_each_member's_sign": {"agree": 12, "disagree": 0}, "on_each_pair's_order": {"agree": 61, "disagree": 0, "too_close_to_tell": 5}, "mean_difference": -0.0967, "mean_absolute_difference_as_percent_of_the_mean_size": 9.3, "mean_absolute_difference_in_changes_between_members_as_percent_of_their_mean_size": 15.1}}}, {"quantity": "log₁₀ of a lone interstitial's diffusivity in m²/s, in the fastest direction at 400 °C, by transition-state theory with the guest's own vibrations", "methods_and_checks": [{"for": ["H"], "about": "Calculated in VASP, in an ideal crystal, at r²SCAN's structures, which began from learned potentials' searches. The other methods are single points. A check against measurements of hydrogen in metals missed our marks for the activation energies."}, {"for": ["He", "F", "P", "S", "Cl", "Br", "I"], "about": "Calculated in VASP, in an ideal crystal, at r²SCAN's structures, which began from learned potentials' searches. The other methods are single points. We found no sound measurement for this sort of guest and host, so these values are unchecked."}, {"for": ["B", "C", "N", "O"], "about": "Calculated in VASP, in an ideal crystal, at r²SCAN's structures, which began from learned potentials' searches. The other methods are single points. A check against measurements of B, C, N or O in metals missed our marks for the diffusivities."}], "members": [{"member": "H", "r²SCAN": -9.7, "r²SCAN+rVV10": -9.8, "PBEsol": -9.7, "RPBE": -9.4}, {"member": "He", "r²SCAN": -9.9, "r²SCAN+rVV10": -9.9, "PBEsol": -10.0, "RPBE": -9.8}, {"member": "B", "r²SCAN": -13.8, "r²SCAN+rVV10": -13.9, "PBEsol": -13.8, "RPBE": -13.1}, {"member": "C", "r²SCAN": -13.6, "r²SCAN+rVV10": -13.7, "PBEsol": -13.5, "RPBE": -12.9}, {"member": "N", "r²SCAN": -12.0, "r²SCAN+rVV10": -12.1, "PBEsol": -11.7, "RPBE": -11.5}, {"member": "O", "r²SCAN": -14.3, "r²SCAN+rVV10": -14.3, "PBEsol": -13.8, "RPBE": -13.5}, {"member": "F", "r²SCAN": -13.0, "r²SCAN+rVV10": -13.2, "PBEsol": -12.3, "RPBE": -11.9}, {"member": "P", "note": "With vacancies in equilibrium, r²SCAN has only about 10^-8 of the guests as interstitials at 400 °C.", "r²SCAN": -16.0, "r²SCAN+rVV10": -16.2, "PBEsol": -15.6, "RPBE": -15.1}, {"member": "S", "r²SCAN": -14.1, "r²SCAN+rVV10": -14.3, "PBEsol": -14.0, "RPBE": -13.4}, {"member": "Cl", "note": "With vacancies in equilibrium, r²SCAN has only about 10^-1 of the guests as interstitials at 400 °C.", "r²SCAN": -13.0, "r²SCAN+rVV10": -13.2, "PBEsol": -12.9, "RPBE": -12.5}, {"member": "Br", "note": "With vacancies in equilibrium, r²SCAN has only about 10^-13 of the guests as interstitials at 400 °C. Its own record lists a doubt.", "r²SCAN": -15.4, "r²SCAN+rVV10": -15.5, "PBEsol": -15.1, "RPBE": -14.6}, {"member": "I", "note": "With vacancies in equilibrium, r²SCAN has only about 10^-25 of the guests as interstitials at 400 °C. Its own record lists a doubt.", "r²SCAN": -19.4, "r²SCAN+rVV10": -19.6, "PBEsol": -19.1, "RPBE": -17.7}], "agreement": {"margin": 0.3, "all methods": {"on_each_member's_sign": {"agree": 12, "disagree": 0}, "on_each_pair's_order": {"agree": 59, "disagree": 0, "too_close_to_tell": 7}}, "r²SCAN+rVV10 against r²SCAN": {"on_each_member's_sign": {"agree": 12, "disagree": 0}, "on_each_pair's_order": {"agree": 61, "disagree": 0, "too_close_to_tell": 5}, "mean_difference": -0.125, "mean_absolute_difference_as_percent_of_the_mean_size": 0.9, "mean_absolute_difference_in_changes_between_members_as_percent_of_their_mean_size": 2.8}, "PBEsol against r²SCAN": {"on_each_member's_sign": {"agree": 12, "disagree": 0}, "on_each_pair's_order": {"agree": 59, "disagree": 0, "too_close_to_tell": 7}, "mean_difference": 0.225, "mean_absolute_difference_as_percent_of_the_mean_size": 1.8, "mean_absolute_difference_in_changes_between_members_as_percent_of_their_mean_size": 9.2}, "RPBE against r²SCAN": {"on_each_member's_sign": {"agree": 12, "disagree": 0}, "on_each_pair's_order": {"agree": 61, "disagree": 0, "too_close_to_tell": 5}, "mean_difference": 0.733, "mean_absolute_difference_as_percent_of_the_mean_size": 5.4, "mean_absolute_difference_in_changes_between_members_as_percent_of_their_mean_size": 15.0}}}]}